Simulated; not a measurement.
{"formula": "Rb2CeSc2S6", "space_group": "C2/m", "property": "electric field gradients and quadrupole couplings", "method": {"name": "r²SCAN+rVV10", "program": "dft", "known_error": "In our tests on 74 crystals, 83 quadrupole couplings of various elements lay typically 10% from the measured ones, and within 25% four times in five, though small ones can be far off."}, "notes": ["The gradients are for atoms at rest. Vzz is the tensor's principal value of largest size. A coupling is the size of eQVzz/h, for the isotope's tabulated quadrupole moment Q (Stone, IAEA, INDC(NDS)-0833, 2021). A site's number counts its element's sites in the structure's order.", "Spin–orbit coupling is left out, which can move the gradients at and beside Ce. In our tests it moved some heavy elements' by next to nothing, and Bi's in Bi₂Se₃ by over half.", "The remaining notes are on the crystal's structure and ground state.", "r²SCAN leaves the 4f electron of trivalent Ce at the Fermi level, which can make an insulator a metal. A partly filled 4f shell has several states in r²SCAN, and a calculation can end in one that is up to 0.1 eV per atom above the lowest.", "The gap in r²SCAN+rVV10 is typically 20 to 30% too narrow, by our tests."], "caution": "Some of these results are doubtful; see the notes after them.", "values": {"sites": {"Rb": {"Vzz_1e21_V_per_m2": -6.63, "asymmetry": 0.04, "isotope": "87Rb", "quadrupole_coupling_size_MHz": 21.4, "highest_NQR_line_MHz": 10.7}, "Ce": {"Vzz_1e21_V_per_m2": 8.32, "asymmetry": 0.02}, "Sc": {"Vzz_1e21_V_per_m2": 0.52, "asymmetry": 0.14, "Vzz_axis": "at 57° to its shortest bond (to S)", "isotope": "45Sc", "quadrupole_coupling_size_MHz": 2.75, "highest_NQR_line_MHz": 0.588}, "S1": {"Vzz_1e21_V_per_m2": -1.04, "asymmetry": 0.8, "isotope": "33S", "quadrupole_coupling_size_MHz": 1.74, "highest_NQR_line_MHz": 0.958}, "S2": {"Vzz_1e21_V_per_m2": -0.95, "asymmetry": 0.9, "isotope": "33S", "quadrupole_coupling_size_MHz": 1.6, "highest_NQR_line_MHz": 0.902}}}, "structure": {"cell": {"a": 6.66, "b": 11.619, "c": 8.043, "beta": 105.92}, "sites": [["Rb", "4g", 0, 0.1653, 0], ["Ce", "2c", 0, 0, 0.5], ["Sc", "4h", 0, 0.3332, 0.5], ["S", "4i", 0.2857, 0, 0.3156], ["S", "8j", 0.2328, 0.173, 0.6835]], "relaxed_in": "r²SCAN+rVV10", "starting_structure": "a calculated one from the Alexandria database"}, "ground_state": {"method": "r²SCAN+rVV10", "program": "dft", "energy_above_hull_meV_per_atom": 19, "magnetic_order": "none"}, "notes_on_the_results": {"notes": ["Where the asymmetry is near 1, Vzz's sign and axis say little.", "The remaining notes are on the crystal's structure and ground state.", "Its Ce comes out tetravalent, with no moment, which is doubtful in a compound without N, O, F or Cl: in our tests Ce was trivalent in all 30 such compounds that had a gap and a measured structure, though most of their formulas ask for that. So the real crystal, if it exists, may have moments on Ce, and then a narrower gap or none, whatever the method's usual error."]}, "run_times": {"this_property": ["r²SCAN+rVV10 single point with electric field gradients (11 atoms, 180 k-points): 18 s on 16 vCPUs (Intel Xeon)."]}}